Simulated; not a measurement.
{"formula": "MgMnSb2S4Br2", "space_group": "C2/m", "property": "refractive index and optical absorption", "method": {"name": "r²SCAN+rVV10 by independent particles, moved to HSE06's gap, without excitons, local fields, phonons or spin–orbit coupling", "program": "dft", "known_error": "We have no test on magnets, and in our tests on 54 other crystals with direct gaps over 1.2 eV, it missed the refractive index measured below the gap by 3% on average."}, "notes": ["In a magnet one shift for all transitions is crude, and those within an ion's own shell, which colour many such crystals, are missing. Local fields would lower the index and the absorption most for light polarised perpendicular to its layers. In our tests on four layered semiconductors, that index less the one within the layers was 0.2 to 0.6 too high, so a large birefringence may be half the real one, and a small one many times too small or of the wrong sign. If p, d or f levels of Sb form a band edge, spin–orbit coupling mixes them, which can brighten a weak or forbidden transition, though not one that parity forbids, and can shrink the spread between polarisations.", "Spin–orbit coupling, which is left out, narrows the band gap by an estimated 0.05 eV, and may move the onsets by as much.", "The onsets share the error of HSE06's gap. We have no test on such magnets, and in our tests on 44 magnetic insulators of 3d metals HSE06 missed the measured gap by 0.7 eV on average.", "The remaining notes are on the crystal's structure and ground state.", "A non-collinear magnetic order, of which none was calculated, may be lower.", "Without a U, the gap in r²SCAN+rVV10 of a compound with moments on an open d shell can be several times too narrow.", "r²SCAN+rVV10 can choose the wrong magnetic order, or give one to a crystal that really has none."], "values": {"refractive_index_at_long_wavelengths": 2.72, "electronic_permittivity": 7.39, "refractive_index_at_589_nm": 2.98, "refractive_index_at_589_nm_by_polarisation": {"at 26° from c": 2.67, "at 27° from a": 3.09, "along b": 3.17}, "birefringence_at_long_wavelengths": 0.351, "birefringence_at_589_nm": 0.496, "abbe_number": null, "onset_of_direct_absorption_at_1_per_μm_eV": 2.55, "onset_above_band_gap_eV": 0.22, "onset_of_direct_absorption_at_10_per_μm_eV": 3.06, "direct_absorption_at_589_nm_per_μm": 0, "efficiency_of_an_ideal_solar_cell_0.5_μm_thick_by_direct_absorption_percent": 10.5}, "structure": {"cell": {"a": 12.587, "b": 3.834, "c": 9.543, "beta": 91.45}, "sites": [["Mg", "2a", 0, 0, 0], ["Mn", "2c", 0, 0, 0.5], ["Sb", "4i", 0.2906, 0, 0.6907], ["S", "4i", 0.0738, 0, 0.2592], ["S", "4i", 0.3609, 0, 0.4495], ["Br", "4i", 0.3668, 0, 0.0669]], "relaxed_in": "r²SCAN+rVV10", "starting_structure": "a calculated one from the Open Quantum Materials Database"}, "ground_state": {"method": "r²SCAN+rVV10", "program": "dft", "energy_above_hull_meV_per_atom": 0, "magnetic_order": "antiferromagnetic"}, "notes_on_the_results": {"notes": ["Every transition is moved up by 0.71 eV, which makes the least direct gap 2.40 eV, as in HSE06. The band gap in HSE06 is 2.33 eV, and without phonons nothing is absorbed between the two.", "The transition across r²SCAN+rVV10's least direct gap is weak: its Kane energy 2|p|²/m is 0.11 eV, as a mean over polarisations. The first transition at that point whose mean Kane energy is 1 eV or more lies 0.71 eV higher.", "Some polarisation reaches 1 per μm at 2.51 eV, and at 2.81 eV all of them do, a spread of 0.31 eV. The first polarisation lies at 29° from c and the last at 20° from c, 9° apart. In between, the strongest absorption falls back to 1.5 per μm, at 2.65 eV.", "Up to 9 eV, the mean ε₂, smoothed by 0.1 eV, has a peak of 11 at 5.1 eV.", "The mean index rises by 0.2912 from 656 to 486 nm, for an Abbe number of 6.8, which doesn't count, since the crystal absorbs at or near those wavelengths.", "Sunlight (AM1.5G) offers 8.5 mA/cm² above the band gap of 2.33 eV, of which a film 500 nm thick on a mirror, with no reflection at its front, absorbs 5.6 by direct transitions. With only the radiative loss of a perfect absorber with that gap, a film's efficiency would be 10.5%."]}, "run_times": {"this_property": ["HSE06 single point with band energies (20 atoms, 24 k-points, bands at 6 k-points, spin-polarised): 48 s on 32 vCPUs (Intel Xeon).", "r²SCAN+rVV10 single point with independent-particle optics (20 atoms, 80 k-points, 20-point k-mesh for the optics, 189 bands, k·p interpolation between the k-points, spin-polarised): 60 s on 16 vCPUs (Intel Xeon).", "r²SCAN+rVV10 single point with independent-particle optics (20 atoms, 80 k-points, 1 k-point for the optics, 44 empty bands, spin-polarised): 58 s on 16 vCPUs (Intel Xeon).", "Together these used 57 vCPU-minutes."]}}